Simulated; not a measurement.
{"formula": "C46H26Cl6", "space_group": "P-1", "property": "effective masses", "method": {"name": "r²SCAN+rVV10 without spin–orbit coupling or phonons, as the bare bands' conductivity masses, averaged over each edge's carriers at 300 K", "program": "The DFT code and BoltzTraP2 26.3.1", "known_error": "We have no test on crystals of molecules, whose masses depend strongly on the functional, and whose real carriers often hop as small polarons."}, "notes": ["A carrier's mass is the harmonic mean over directions.", "The distance to the next band is the least at one k-point, among the states within 0.1 eV of the edge.", "Values are capped at 50 mₑ. A heavier mass is only rough, and the interpolation's noise can make it far too light.", "Coordinates of k are in the reciprocal axes of the conventional cell."], "caution": "Some of these results are doubtful; see the notes after them.", "structure": {"cell": {"a": 8.93, "b": 9.79, "c": 11.288, "alpha": 107.76, "beta": 111.5, "gamma": 91.93}, "sites": [["C", "2i", 0.0381, 0.1464, 0.4092], ["C", "2i", 0.0513, 0.0002, 0.3774], ["C", "2i", 0.0697, 0.6438, 0.5806], ["C", "2i", 0.0737, 0.2517, 0.7416], ["C", "2i", 0.0758, 0.7085, 0.32], ["C", "2i", 0.09, 0.1038, 0.7149], ["C", "2i", 0.0994, 0.3939, 0.5098], ["C", "2i", 0.1086, 0.8016, 0.6438], ["C", "2i", 0.1676, 0.2598, 0.5033], ["C", "2i", 0.1696, 0.5379, 0.5909], ["C", "2i", 0.1867, 0.8458, 0.1025], ["C", "2i", 0.2037, 0.9613, 0.4434], ["C", "2i", 0.2124, 0.8119, 0.4128], ["C", "2i", 0.2376, 0.0511, 0.7696], ["C", "2i", 0.2473, 0.9037, 0.7367], ["C", "2i", 0.3189, 0.2217, 0.5665], ["C", "2i", 0.3344, 0.0755, 0.5385], ["C", "2i", 0.3429, 0.5751, 0.6867], ["C", "2i", 0.3305, 0.3653, 0.1317], ["C", "2i", 0.3832, 0.5871, 0.8215], ["C", "2i", 0.3697, 0.375, 0.2655], ["C", "2i", 0.4677, 0.5959, 0.6444], ["C", "2i", 0.4545, 0.3837, 0.0885], ["H", "2i", 0.0852, 0.5939, 0.2976], ["H", "2i", 0.1058, 0.8463, 0.1546], ["H", "2i", 0.1788, 0.335, 0.8104], ["H", "2i", 0.204, 0.3425, 0.0614], ["H", "2i", 0.2739, 0.3585, 0.2999], ["H", "2i", 0.2865, 0.5747, 0.8557], ["H", "2i", 0.3269, 0.778, 0.461], ["H", "2i", 0.3465, 0.1292, 0.8406], ["H", "2i", 0.3628, 0.8704, 0.7825], ["H", "2i", 0.4229, 0.3036, 0.6402], ["H", "2i", 0.4508, 0.0469, 0.5907], ["H", "2i", 0.4367, 0.5885, 0.5401], ["H", "2i", 0.4257, 0.3754, -0.0157], ["Cl", "2i", 0.0665, 0.8099, 0.9288], ["Cl", "2i", 0.3045, 0.7059, 0.1239], ["Cl", "2i", 0.311, 0.0184, 0.1751]], "relaxed_in": "r²SCAN+rVV10", "starting_structure": "a measured one from the Crystallography Open Database"}, "values": {"electron_mass_mₑ": 0.25, "electron_masses_by_direction_mₑ": {"along b": 0.082, "at 3° from the normal to the bc plane": "over 50", "at 18° from c": "over 50"}, "electron_density_of_states_mass_mₑ": 2.4, "effective_density_of_conduction_states_at_300_K_per_cm3": 9.4e+19, "conduction_bottom_at": "zone-boundary point k = (0.5, 0.5, −0.5)", "distance_to_the_next_conduction_band_eV": 1.9, "hole_mass_mₑ": 0.24, "hole_masses_by_direction_mₑ": {"along b": 0.08, "at 3° from a": "over 50", "at 2° from the normal to the ab plane": "over 50"}, "hole_density_of_states_mass_mₑ": 2.8, "effective_density_of_valence_states_at_300_K_per_cm3": 1.2e+20, "valence_top_at": "zone-boundary point k = (0, 0.5, −0.5)", "distance_to_the_next_valence_band_eV": 0.97}, "ground_state": {"method": "r²SCAN+rVV10", "program": "dft", "energy_above_hull_meV_per_atom": 183, "magnetic_order": "none"}, "notes_on_the_results": {"notes": ["Electrons, whose edge lies at the zone-boundary point k = (0.5, 0.5, −0.5): 0.082 mₑ along b, 60 at 3° from the normal to the bc plane and 140 at 18° from c, with a harmonic mean of 0.25. Their density-of-states mass, with all bands and valleys, is 2.41 mₑ. At the edge's own wavevector, the next band lies 2.07 eV higher. Among the states within 0.1 eV of the edge, that vertical distance falls to about 1.90 eV.", "The valence band comes within 0.02 eV of its top at the zone-boundary point k = (0.5, 0.5, −0.5) too.", "Holes, whose edge lies at the zone-boundary point k = (0, 0.5, −0.5): 0.080 mₑ along b, 170 at 3° from a and 1200 at 2° from the normal to the ab plane, with a harmonic mean of 0.24. Their band comes within 0.02 eV of that edge at the zone-boundary point k = (0.5, 0.5, −0.5), where the gap counts as direct. Their density-of-states mass, with all bands and valleys, is 2.85 mₑ. At the edge's own wavevector, the next band lies 1.12 eV lower. Among the states within 0.1 eV of the edge, that vertical distance falls to about 0.97 eV.", "The gap of these bands, 0.25 eV, is well under HSE06's with spin–orbit coupling, 0.43, so a light band's mass is probably too light.", "The interpolation failed our checks on a uniform k-mesh of 80 points, so these masses are from one of 180, with any finer points near the band edges.", "The remaining notes are on the crystal's structure and ground state.", "In r²SCAN+rVV10, a gap as narrow as this crystal's is often half the real one, or less."]}, "run_times": {"this_property": ["r²SCAN+rVV10 single point with band energies, 14 runs (78 atoms, 36 k-points): from 25 s (bands at 2 k-points) to 3.5 min (bands at 768 k-points) on 16 vCPUs, summing to 24 min.", "BoltzTraP2, band interpolation and Boltzmann transport (78 atoms, 2 bands, 715 irreducible k-points): 23 s on 4 vCPUs (AMD EPYC).", "BoltzTraP2, band interpolation and Boltzmann transport (78 atoms, 2 bands, 2,017 irreducible k-points): 70 s on 32 vCPUs (Intel Xeon).", "Together these used 7.0 vCPU-hours."]}}